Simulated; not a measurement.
{"formula": "La6AsO12", "space_group": "R-3", "property": "magnetic ordering temperature, exchange couplings and magnons", "method": {"name": "r²SCAN linear response, with a classical Monte Carlo", "program": "The DFT code and UppASD 6.0.2"}, "notes": ["These values belong to the calculated collinear order, which may well not be the real one, and another order would have others.", "The spins are turned slightly, with all the electrons free to relax, and the energy is mapped on E = −Σ J e·e over pairs of unit vectors, so a positive J favours parallel spins.", "The Curie–Weiss temperature is much rougher than an ordering temperature, and can have the wrong sign where couplings compete.", "A coupling's neighbours are the number of such pairs that an atom of its first site has, on average.", "An element's sites are numbered as they come in the structure.", "The remaining notes are on the crystal's structure and ground state.", "r²SCAN can give a metal moments that are too large, or that the real one lacks, and can choose the wrong order."], "caution": "Some of these results are doubtful; see the notes after them.", "values": {"curie_temperature_K": 57, "mean_field_temperature_K": 99, "curie_weiss_temperature_K": 99, "model_keeps_the_order": true, "magnon_bandwidth_meV": 461, "spin_wave_stiffness_meV_Å2": 507, "exchange_stiffness_pJ_per_m": 0.67, "mean_spins_with_what_they_induce_μB": {"O2": 0.17}, "chief_couplings": [{"pair": "O2–O2", "distance_Å": 2.58, "neighbours": 2, "J_meV": 3.98}, {"pair": "O2–O2", "distance_Å": 2.73, "neighbours": 2, "J_meV": 1.87}, {"pair": "O2–O2", "distance_Å": 3.3, "neighbours": 1, "J_meV": 1.93}, {"pair": "O2–O2", "distance_Å": 3.75, "neighbours": 1, "J_meV": 7.39}, {"pair": "O2–O2", "distance_Å": 4.68, "neighbours": 2, "J_meV": 1.88}, {"pair": "O2–O2", "distance_Å": 6.78, "neighbours": 1, "J_meV": 1.23}, {"pair": "O2–O2", "distance_Å": 6.78, "neighbours": 4, "J_meV": 0.54}, {"pair": "O2–O2", "distance_Å": 6.78, "neighbours": 2, "J_meV": 0.17}]}, "structure": {"cell": {"a": 10.286, "c": 9.823}, "sites": [["La", "18f", 0.049, 0.2548, 0.6519], ["As", "3a", 0, 0, 0], ["O", "18f", 0.038, 0.2293, 0.4062], ["O", "18f", 0.0405, 0.1692, 0.8962]], "relaxed_in": "r²SCAN", "starting_structure": "a calculated one from the Alexandria database"}, "ground_state": {"method": "r²SCAN", "program": "dft", "energy_above_hull_meV_per_atom": 119, "magnetic_order": "ferromagnetic"}, "notes_on_the_results": {"notes": ["No d or f shell in it has a moment of over 0.25 μB, so the model takes the atoms with the largest moments for its spins. Such moments needn't act as rigid spins, so its temperatures may be far off.", "An oxide or a halide without a gap is often a false metal, whose couplings can be far from the real crystal's.", "In this calculation it is a metal.", "All of one atom's couplings add up to: O2 +25.5 meV. The model fades them out between 12 and 24 Å, and each sum is of the faded ones, though the chief couplings are given whole.", "In the model this order is stable against every small turn, so no spiral, canting or other order lies lower.", "Moments this small change their size as they turn, which the model leaves out, so the temperatures may be wrong by a factor of two or more.", "The magnons are from linear spin-wave theory without anisotropy. Their stiffness is the geometric mean of three principal values that run from 450 to 540 meV Å². The higher magnons would be broadened by the electrons' spin flips. The model holds these small moments at a fixed size, so its magnons may be far off.", "The response is on a k-mesh of 325 points, with a smearing of 0.1 eV.", "A metal's distant couplings converge slowly. In our test on 142 metals of up to 16 atoms, by the force theorem, a k-mesh 1.5 times as fine, with the couplings faded out by 36 Å, changed the mean-field temperature by a median 1%. It changed those stiffnesses and magnon speeds that we would give as values by a median 3%, and one in ten by over 14%, and it reversed the order's stability against small turns in 9 of the metals.", "The remaining notes are on the crystal's structure and ground state.", "The ground state's Fermi level lies about 0.1 eV below a gap of about 3.9 eV, with 1 hole between them for every 19 atoms. The crystal's carriers and moments are those of holes in its anions' p bands. A functional without exact exchange spreads such holes too far, and so can a hybrid on the same symmetric structure. A real crystal would probably trap them, on single anions or in bonds between two, and not be a magnetic metal."]}, "run_times": {"this_property": ["r²SCAN single point (19 atoms, 54 k-points, spin-polarised, light settings): 15 s on 4 vCPUs (AMD EPYC).", "r²SCAN single point with exchange couplings (19 atoms, 325 k-points, spin-polarised): 6.9 min on 16 vCPUs (Intel Xeon).", "UppASD, classical Heisenberg Monte Carlo temperature scan with the model's ground state and spin waves (6 spins and 3,498 couplings per cell, supercells of some thousands of spins): 6.6 min on 2 vCPUs (AMD EPYC).", "Together these used 2.1 vCPU-hours."]}}